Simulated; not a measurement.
{"formula": "Cr2CoRh", "space_group": "I4/mmm", "property": "electric field gradients and quadrupole couplings", "method": {"name": "r²SCAN", "program": "dft", "known_error": "In our tests on 74 crystals, none a known magnet or with a U, 83 quadrupole couplings lay typically 10% from the measured ones, but small ones can be far off, and in four salts with nearly degenerate d orbitals Fe's Mössbauer splittings were mostly 1.6 to 3 times too large."}, "notes": ["The gradients are for atoms at rest. Vzz is the tensor's principal value of largest size. A coupling is the size of eQVzz/h, for the isotope's tabulated quadrupole moment Q (Stone, IAEA, INDC(NDS)-0833, 2021).", "The gradients are those of the magnetic state, whose order, uneven filling of the orbitals or slight distortion can give a site a gradient or an asymmetry that the structure's symmetry forbids. Where it makes a site's atoms differ, the largest is given. An NQR line leaves out the hyperfine field of that order, which would split it.", "The remaining notes are on the crystal's structure and ground state.", "r²SCAN puts the magnetic metals Cr, Fe and Co too low in energy beside many of their compounds, so one that has been made can seem unstable, most of all where that element is among its competing phases.", "r²SCAN can give a metal moments that are too large, or that the real one lacks, and can choose the wrong order.", "r²SCAN's large moments on Cr made several metals' volumes over 5% too large in our tests."], "caution": "Some of these results are doubtful; see the notes after them.", "structure": {"cell": {"a": 3.665, "c": 7.692}, "sites": [["Cr", "4d", 0, 0.5, 0.25], ["Co", "2a", 0, 0, 0], ["Rh", "2b", 0, 0, 0.5]], "relaxed_in": "r²SCAN", "starting_structure": "a calculated one from the Alexandria database"}, "values": {"sites": {"Cr": {"Vzz_1e21_V_per_m2": -1.58, "asymmetry": 0.42, "isotope": "53Cr", "quadrupole_coupling_size_MHz": 5.74, "highest_NQR_line_MHz": 2.96}, "Co": {"Vzz_1e21_V_per_m2": 7.07, "asymmetry": 0.32, "Vzz_axis": "at right angles to c", "isotope": "59Co", "quadrupole_coupling_size_MHz": 71.8, "highest_NQR_line_MHz": 15.2}, "Rh": {"Vzz_1e21_V_per_m2": -1.53, "asymmetry": 0.46}}}, "ground_state": {"method": "r²SCAN", "program": "dft", "energy_above_hull_meV_per_atom": 113, "magnetic_order": "antiferromagnetic"}, "notes_on_the_results": {"notes": ["By Löwdin's projections, Co's d orbitals hold 7.64 electrons, and dxy + dx²−y² − (dxz + dyz)/2 − dz² is +0.29, with z along the axis of Vzz. These counts move charge from anions to cations, so they compare only between sites with like neighbours, and to about 0.03 electron. A positive imbalance makes Vzz more positive, but uneven p orbitals, which aren't counted, often outweigh it.", "At Cr and Rh, a coarser mesh of k-points may change the gradient by up to a quarter, or by 0.04 × 10²¹ V/m² where it is small.", "The remaining notes are on the crystal's structure and ground state.", "In its magnetic order, a distortion strains the crystal by up to 0.8%, which is averaged out in the structure that is given."]}, "run_times": {"this_property": ["r²SCAN single point with electric field gradients, with its SCF unconverged (8 atoms, 3,762 k-points, spin-polarised): 12 min on 16 vCPUs (Intel Xeon).", "r²SCAN single point with electric field gradients, 2 runs (8 atoms, spin-polarised): 2.0 min (1,728 k-points) and 6.9 min (3,762 k-points) on 16 vCPUs (Intel Xeon).", "r²SCAN single point (8 atoms, 880 k-points, spin-polarised): 88 s on 16 vCPUs (Intel Xeon).", "Together these used 5.8 vCPU-hours."]}}